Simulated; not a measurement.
{"formula": "Nd(SO4)(OH)", "space_group": "P2_1/c", "property": "point defect", "of": {"defect": "Nd vacancy"}, "method": {"name": "HSE06 supercell at one k-point, with the atoms held where r²SCAN left them after a search in PBEsol, and corrected for its size", "program": "VASP 6.6.1, with our DFT code for the band gap and the permittivities, and pydefect 0.10.1 for the correction"}, "notes": ["Charges from +3 to −3 were calculated, in a supercell of 128 atoms whose images lie 9.6 Å apart. There, at one mean-value k-point, away from Γ, VASP relaxed 83 defect structures with PBEsol, and then, with r²SCAN, the best at each charge that the defect held. A relaxation stops, often at its first step in the second functional, once it is predicted to gain under 4 meV more in the first or 8 meV in the second, and that gain is counted. One that runs out of steps may have up to 50 meV left. The size correction (after Kumagai and Oba) uses a static permittivity of 7.7 to 10.5 by axis.", "Only the nearest neighbours are listed, so longer bonds may be left out.", "The remaining notes are on the crystal's structure and ground state.", "Nd is calculated as trivalent, with its 4f electrons held in the core, so their moment and levels are left out. Its PAW file is pslibrary's, regenerated with an added f projector that was set by agreement with VASP.", "The gap in r²SCAN is usually too narrow, but the 4f levels that are left out, above all Pr's and Tb's, can really lie inside a wide gap, and make the real one narrower still."], "caution": "Some of these results are doubtful; see the notes after them.", "values": {"host_band_gap_eV": 7.38, "stable_charges": null, "transition_levels": [{"charges": "+2/0", "above_valence_band_eV": null, "below_conduction_band_eV": null}, {"charges": "0/-1", "above_valence_band_eV": 2.02, "below_conduction_band_eV": 5.37}, {"charges": "-1/-3", "above_valence_band_eV": 2.77, "below_conduction_band_eV": 4.61}]}, "structure": {"cell": {"a": 4.491, "b": 12.491, "c": 7.043, "beta": 111.34}, "sites": [["Nd", "4e", 0.1642, 0.0644, 0.3019], ["H", "4e", 0.2101, 0.6543, 0.9742], ["S", "4e", 0.4052, 0.1455, 0.8869], ["O", "4e", 0.198, 0.0687, 0.9488], ["O", "4e", 0.2278, 0.2455, 0.8185], ["O", "4e", 0.2363, 0.5852, 0.0413], ["O", "4e", 0.3014, 0.6654, 0.4386], ["O", "4e", 0.4717, 0.0963, 0.7157]], "relaxed_in": "r²SCAN", "starting_structure": "a measured one from the Crystallography Open Database"}, "ground_state": {"method": "r²SCAN", "program": "our DFT code", "energy_above_hull_meV_per_atom": 0, "magnetic_order_without_4f_moments": "none"}, "notes_on_the_results": {"notes": ["VASP then ran HSE06 on six of the defect's structures and on the perfect cell, with the atoms held. Those are the states that were stable in r²SCAN or might become so, and the hybrid hasn't tested any other charge. The valence-band top is the perfect cell's highest level, moved by r²SCAN's step from its k-point to the true top, and the gap of 7.4 eV is HSE06's by our DFT code. The 4f electrons of Nd are held in the core, so any band edge, level or trapping that they would bring is left out.", "The study in r²SCAN has these doubts. The closed shell at a charge of +1 came out unstable beside a stable open one, from whose structure it wasn't started. So a lower form or spin of it may have been missed, and its energy and levels aren't settled. The hybrid ran only on its structures, so a level beside a charge of +1 isn't settled here either.", "As the Fermi level rises through the gap, the defect's charge seems to go from +2 to 0, then −1, then −3. (+2/0) isn't settled, and came out 1.30 eV above the valence-band top and 6.09 eV below the conduction-band bottom. It takes more than one electron at once (negative U), and there the charge +1 lies 0.31 eV higher. (0/−1) lies 2.02 eV above the valence-band top and 5.37 eV below the conduction-band bottom. (−1/−3) lies 2.77 eV above the valence-band top and 4.61 eV below the conduction-band bottom. It takes more than one electron at once (negative U), and there the charge −2 lies 0.34 eV higher.", "Counting from the valence-band top, the study from r²SCAN's energies, in the same gap, has (+2/0) at 1.36 eV; (0/−1) at 2.01 eV; (−1/−3) at 2.71 eV. Not all of that study's levels are settled.", "At a charge of −3, one H atom nearby moves 1.5 Å towards the site, and then has 1 O at 0.98 Å, while one other H atom moves 0.8 Å towards the site. At a charge of −1, one H atom nearby moves 1.8 Å towards the site, and then has 1 O at 1.01 Å, while one other H atom moves 1.7 Å towards the site, and two O have formed a bond of 1.46 Å. At a charge of 0, with one unpaired electron and 96% of the atoms' spin on two O, one H atom nearby moves 2.8 Å, and then has 1 O at 1.02 Å, while one other H atom moves 2.0 Å, and two O have formed a bond of 1.35 Å. At a charge of +2, with one unpaired electron and 87% of the atoms' spin on three O, one H atom nearby moves 2.9 Å, and then has 1 O at 1.00 Å, while one other H atom moves 2.1 Å, and two O have formed a bond of 1.23 Å.", "At a charge of +2, HSE06 leaves a force of 1.3 eV/Å, net of any in the perfect cell, on an atom, so that state might gain up to some tenths of an eV by relaxing.", "At a charge of +3, +1 and −1 at least one starting structure didn't settle, or rearranged the whole cell, and is left out. At a charge of −1 or above, the vacancy's holes can bond the anions around it in many ways. So further starting structures brought those anions together, or moved one towards the empty site. The most promising new structures, if any, were also relaxed in r²SCAN, and count where it finds them clearly lower. A still lower one isn't ruled out.", "HSE06 often makes so wide a gap too narrow, by a few tenths of an eV or, in the widest, by over 2 eV, so levels may lie further from one edge or both than is given, and one just inside the true gap may be missed."], "on_the_method": {"known_error": "This sort of defect wasn't checked systematically, but donors' levels deeper than 0.1 eV were 0.3 eV from measured ones on average, and anion vacancies' 0.5 eV."}}, "run_times": {"this_property": ["Our DFT code, r²SCAN single point (32 atoms, 24 k-points): 28 s on 4 vCPUs (Intel Xeon).", "Our DFT code, HSE06 single point with band energies (32 atoms, 12 k-points, bands at 4 k-points): 2.2 min on 16 vCPUs (Intel Xeon).", "Our DFT code, r²SCAN single point with band energies (32 atoms, 56 k-points, bands at 4 k-points): 10 s on 16 vCPUs (Intel Xeon).", "Our DFT code, r²SCAN DFPT Γ-point phonons, permittivity and Born charges with their ground state (32 atoms, 24 k-points): 18 min on 16 vCPUs (Intel Xeon).", "pydefect, finite-size charge corrections, 103 runs: 2 to 6 s each on 4 vCPUs, summing to 5.1 min.", "Its runs, timed or not, include those on the perfect crystal, and the semilocal search for the defect's structures."]}}